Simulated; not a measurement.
{"formula": "SrAu2(SO4)4", "space_group": "Fddd", "property": "large polarons", "method": {"name": "r²SCAN, by Fröhlich's model and Feynman's solution of it, from the band masses, the Born charges and the vibrations at Γ", "program": "dft", "known_error": "In our tests on six simple semiconductors and halides, the electrons' coupling lay within 20% of the value that follows from measurements in five (listed by Devreese, arXiv:cond-mat/0004497) and was half of it in CuCl (whose measured phonon we took from memory), and holes, edges of d or f bands and compounds of Pb, Bi or Po weren't tested."}, "notes": ["Spin–orbit coupling is left out. Where an edge is made of the levels of Au, other than s levels, it can change that carrier's mass severalfold, and the other values change with the mass.", "Masses are in electron masses, at the polar phonons' energy from each band edge, and α is the Fröhlich coupling. The model leaves out short-range forces, which can trap a carrier whatever its α.", "Here k is in the reciprocal vectors of the cell that is given.", "The remaining notes are on the crystal's structure and ground state.", "In our tests on compounds of Rh, Ir, Pd, Pt or Au with oxygen or a halogen, the gap in r²SCAN was typically 30 to 50% narrower than HSE06's, which may itself be too wide."], "caution": "Some of these results are doubtful; see the notes after them.", "values": {"electron_frohlich_coupling": null, "electron_polaron_binding_meV": null, "electron_polaron_mass_m_e": null, "hole_frohlich_coupling": 6.71, "hole_polaron_binding_meV": null, "hole_polaron_mass_m_e": null, "mean_longitudinal_polar_phonon_meV": 49}, "structure": {"origin_choice": 2, "cell": {"a": 9.839, "b": 15.754, "c": 19.2}, "sites": [["Sr", "8a", 0.125, 0.125, 0.125], ["Au", "16d", 0.5, 0.5, 0.5], ["S", "32h", 0.0483, 0.3054, 0.9897], ["O", "32h", 0.0268, 0.3674, 0.7127], ["O", "32h", 0.0734, 0.0134, 0.2127], ["O", "32h", 0.0831, 0.0383, 0.6992], ["O", "32h", 0.1011, 0.3224, 0.3127]], "relaxed_in": "r²SCAN", "starting_structure": "a calculated one from the Materials Cloud three-dimensional crystals database, as copied in the data set Massive Atomic Diversity"}, "ground_state": {"method": "r²SCAN", "program": "dft", "energy_above_hull_meV_per_atom": 0, "magnetic_order": "none"}, "notes_on_the_results": {"notes": ["ε∞ is 2.94 and ε₀ is 5.56, and 1/ε∞ − 1/ε₀, as a mean over directions, is 0.160. The longitudinal polar modes that screen most lie between 18 and 146 meV. One mean stands for them only roughly.", "Electrons, at a point near k = (0.57, 0, 0): by our interpolation, one of their bands is flat, or curves the other way, in some direction, so no mass is given, and the model isn't applied.", "Holes, at Γ: the conductivity mass is 5.7, and α uses ⟨√m⟩² = 5.1. Summed over the polar modes, α is 6.71, and with a mean phonon of 47 meV the length √(ħ/2mω) is 4.0 Å. The polaron is bound by 365 meV, and its mass is 77. By direction and band, the masses run from about 2.7 to 13 or more, so one mass stands for them only roughly. The polaron's binding and mass count as no value, since so strongly coupled a carrier may well trap itself and hop, which a large polaron's model doesn't describe.", "Each band within 0.12 eV of an edge is calculated out to 0.4 Å⁻¹ from it, and interpolated smoothly between the calculated directions. The conductivity mass is from the carriers' mean squared speed in those bands, by Boltzmann's weights. Their kT is set to two fifths of the phonons' energy, so that a parabolic band's current would be carried at that energy.", "For the coupling and the range of masses, a band is taken as a parabola in each direction, which understates α and the polaron's mass where it flattens further out. Where it doesn't reach the phonons' energy, the parabola is fitted where it comes nearest to that, and is rough. In the coupling, a split-off band counts by its Boltzmann factor at 300 K, or is left out if it's over 0.04 eV away and flat in some direction. A polaron's mass is the conductivity mass times the factor that Feynman's whole solution gives for the ellipsoid that best fits its band.", "The lowest vibration at Γ, at 22 cm⁻¹, is too near zero to tell whether the crystal would distort."]}, "run_times": {"this_property": ["r²SCAN DFPT Γ-point phonons, permittivity and Born charges with their ground state (46 atoms, 3×3×3 k-mesh, further k-points of its own for the field's response): 4.7 min on 16 vCPUs (AMD EPYC).", "r²SCAN single point with band energies, 2 runs (46 atoms, 16 k-points): 36 s (bands at 56 k-points) and 56 s (bands at 98 k-points) on 16 vCPUs (AMD EPYC).", "Together these used 99 vCPU-minutes."]}}